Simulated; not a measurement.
{"formula": "BiCdO3", "space_group": "R3", "property": "lattice thermal conductivity", "of": {"temperature_K": 600}, "method": {"name": "the phonons' Boltzmann equation with three-phonon, four-phonon and isotope scattering, and wave-like tunnelling between branches, on forces from r²SCAN", "program": "The DFT code, phono3py 4.13 and FourPhonon 1.3, with our own scripts for the force constants", "known_error": "In our tests near 300 K, some in PBEsol, crystals that were too anharmonic for this method or had imaginary modes came out at 0.3 to 4 times the measured value."}, "notes": ["The crystal is taken as perfectly ordered, and any mixing of its elements on one kind of site, as in a solid solution, would usually lower the conductivity, and greatly if their masses differ widely.", "An element's sites are numbered in the order in which the structure lists them.", "Wavevectors q are in the reciprocal axes of the conventional cell.", "The vibrations are calculated without spin–orbit coupling, which can shift them with such heavy atoms.", "The remaining notes are on the crystal's structure and ground state.", "The gap of an oxide of Zn, Cd, In or tetravalent Sn in r²SCAN is often half the real one."], "caution": "Some of these results are doubtful; see the notes after them.", "values": {"conductivity_W_per_m_K": null}, "structure": {"cell": {"a": 5.816, "c": 14.757}, "sites": [["Bi", "3a", 0, 0, 0], ["Bi", "3a", 0, 0, 0.287], ["Cd", "3a", 0, 0, 0.5045], ["Cd", "3a", 0, 0, 0.7756], ["O", "9b", 0.013, 0.3828, 0.5547], ["O", "9b", 0.023, 0.7338, 0.3811]], "relaxed_in": "r²SCAN", "starting_structure": "a calculated one from the Materials Project"}, "ground_state": {"method": "r²SCAN", "program": "dft", "energy_above_hull_meV_per_atom": 22, "magnetic_order": "none"}, "notes_on_the_results": {"notes": ["The conductivity isn't settled, since at 600 K the calculated widths of its phonons are on average 10.3% of their frequencies, and we trust this perturbation theory only up to 8%. The fitted force constants give no imaginary phonon.", "The solution itself came to 1.68 W/(m K), as a mean over directions. That and the figures below may be far off, and count as no values. In our tests, crystals that were too anharmonic mostly came out at 0.4 to 0.9 times their measured conductivities, but CuI at 4 times. The force constants were fitted to the forces in 142 randomly displaced supercells, with Born charges found by perturbation theory with r²SCAN.", "By direction, the solution came to 1.84 W/(m K) in the plane of a and b, and 1.36 along c.", "The heat capacity is 2.75 MJ/(m³ K). In displacements as large as classical thermal motion's, the cubic forces are 26% of the harmonic ones. The strongest bonds set that figure, which says little of a loosely held atom. Over all the modes, most of which carry little heat, the phonons' widths are on average 10.3% of their frequencies. Four-phonon collisions make 14% of the scattering of those that carry the heat.", "Half of the heat is carried by phonons below 37 cm⁻¹, and nine tenths below 117, in a spectrum that reaches 577. Half is carried by free paths of over 19 nm, in modes that hold 0.38% of the heat capacity. Half is carried by phonons that are faster than 2.0 km/s, and half by those that live longer than 7.7 ps. These medians follow whichever modes still carry the heat, so more scattering can raise them.", "By frequency, in steps of 25 cm⁻¹ from zero, the shares of the heat are 25, 42, 16, 4, 5, 2, 1, 0 and 0%, with 5% above 225. By branch, counted from the lowest at each wavevector, the first 6 carry 20, 34, 29, 1, 2 and 2%, and the other 24 together 13%.", "These are the 8 modes with the largest shares of the heat on this mesh of 1,089 wavevectors, each with its number of equivalent wavevectors, its frequency, speed and lifetime, and their joint share: branch 3 at q = (1/11, 0, 0), ×6, 30 cm⁻¹, 4.8 km/s, 17 ps, 8.5%; branch 2 at q = (1/11, 0, 0), ×6, 13 cm⁻¹, 2.2 km/s, 61 ps, 6.5%; branch 2 at q = (1/11, 0, 1/3), ×6, 21 cm⁻¹, 2.1 km/s, 36 ps, 3.8%; branch 3 at q = (0, 0, 1/3), ×2, 29 cm⁻¹, 3.6 km/s, 24 ps, 3.5%; branch 3 at q = (1/11, 0, 1/3), ×6, 40 cm⁻¹, 4.0 km/s, 8.0 ps, 3.1%; branch 2 at q = (0, 1/11, 1/3), ×6, 21 cm⁻¹, 2.1 km/s, 27 ps, 2.9%; branch 1 at q = (1/11, 0, 0), ×6, 12 cm⁻¹, 2.0 km/s, 32 ps, 2.8%; branch 1 at q = (0, 1/11, 1/3), ×6, 20 cm⁻¹, 2.1 km/s, 25 ps, 2.6%. The modes nearest Γ also stand for the longer waves that the mesh misses, so their shares, and those of the lowest frequencies, depend on the mesh.", "It would be 11% higher without four-phonon scattering, the same with one isotope of each element, and the same by relaxation times, which treat every collision as resisting the flow. Tunnelling between modes gives 33% of it, or 0.55 W/(m K), which is left out of the shares of the heat above. Our own correction for the longest sound waves, which phono3py's mesh samples poorly, gives 11% of the conductivity. In grains of 100 nm, whose walls scatter every phonon, it is 1.40 W/(m K), or 83% as much. That includes 0.55 W/(m K) of tunnelling, which was calculated again with the walls' scattering added to the modes' widths. Of the heat in those grains, tunnelling aside, half is carried below 43 cm⁻¹ and nine tenths below 135, and the lowest three branches carry 77%. With tunnelling, the conductivity within such a grain is 1.55 W/(m K) along a, 1.55 along b and 1.11 along c. Tunnelling isn't calculated again for the mean values without four-phonon scattering and with one isotope of each element, but is held at 0.55 W/(m K).", "By the fitted force constants, the lowest optical mode at Γ is 91 cm⁻¹, moving the atoms mostly along c, with 71% of its kinetic energy on Bi (48% on Bi1 and 24% on Bi2) and 26% on Cd (19% on Cd1); and the lowest mode of the waves that double the cell, at q = (0, 0, 3/2), is 51 cm⁻¹, moving the atoms mostly perpendicular to c, with 81% of its kinetic energy on Bi (52% on Bi1 and 30% on Bi2). A mode can be low because its atoms are heavy, so these shares needn't show which atom is held most loosely.", "At 600 K its phonons are strongly damped. Heat then also shifts their frequencies, which is left out, and can change the value by a third or more.", "A separate calculation of its harmonic spectrum, by frozen waves, found no imaginary mode at its own wavevectors.", "The remaining notes are on the crystal's structure and ground state.", "Another structure of this formula, one from our own calculations in space group R3 too but with its atoms arranged differently, lies 17 meV per atom below the crystal."]}, "run_times": {"this_property": ["Drawing of randomly displaced supercells: 3 s on 4 vCPUs (AMD EPYC).", "r²SCAN single point, 68 runs: from 7 s (50 atoms, 2×2×2 k-mesh) to 27 s (50 atoms, 12 k-points) on 16 vCPUs, summing to 18 min.", "r²SCAN single point, 78 runs: from 22 s (30 atoms, 12 k-points) to 53 s (40 atoms, 12 k-points) on 4 vCPUs (Intel Xeon), summing to 43 min.", "r²SCAN DFPT permittivity and Born charges with their ground state (10 atoms, 5×5×5 k-mesh, further k-points of its own for the field's response): 28 s on 16 vCPUs (Intel Xeon).", "phono3py and FourPhonon, phonon Boltzmann transport with three-phonon scattering and randomly sampled four-phonon processes, after a fit of force constants to given forces (10 atoms, 1,089 three-phonon q-points): 4.1 min on 16 vCPUs (AMD EPYC).", "Together these used 9.0 vCPU-hours."]}}